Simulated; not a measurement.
{"formula": "Ru4RhAl5", "space_group": "P4/mmm", "property": "Mössbauer parameters", "of": {"nucleus": "99Ru"}, "method": {"name": "r²SCAN", "program": "dft", "known_error": "In our tests its isomer shifts missed 11 measured ones by 0.06 mm/s on average, of a range of 1.9."}, "notes": ["The parameters are for atoms at rest. Velocities are for the γ ray of 89.4 keV. The coupling is eQVzz, for the excited level's tabulated quadrupole moment Q of +231 mb (Stone, IAEA, INDC(NDS)-0833, 2021). A site's number counts its element's sites in the structure's order.", "The isomer shift is against Ru metal, from the density at the nucleus by a straight line that is fitted to the measured shifts of 11 sites. Four of those are complex ions, which we calculated in salts of our own choice. We haven't compared this nucleus's calculated couplings with measured ones."], "structure": {"cell": {"a": 2.979, "c": 14.926}, "sites": [["Ru", "2g", 0, 0, 0.2], ["Ru", "2g", 0, 0, 0.4001], ["Rh", "1a", 0, 0, 0], ["Al", "1d", 0.5, 0.5, 0.5], ["Al", "2h", 0.5, 0.5, 0.1024], ["Al", "2h", 0.5, 0.5, 0.3]], "relaxed_in": "r²SCAN", "starting_structure": "a calculated one from the Alexandria database"}, "values": {"sites": {"Ru1": {"isomer_shift_mm_per_s": -0.39, "quadrupole_coupling_mm_per_s": 0.1, "Vzz_1e21_V_per_m2": 1.25, "asymmetry": 0, "Vzz_axis": "along c"}, "Ru2": {"isomer_shift_mm_per_s": -0.38, "quadrupole_coupling_mm_per_s": -0.01, "Vzz_1e21_V_per_m2": -0.102, "asymmetry": 0, "Vzz_axis": "along c"}}, "mean_isomer_shift_mm_per_s": -0.39}, "ground_state": {"method": "r²SCAN", "program": "dft", "energy_above_hull_meV_per_atom": 7, "magnetic_order": "none"}, "notes_on_the_results": {"notes": ["At Ru1, a coarser mesh of k-points changes the quadrupole coupling by 0.01 mm/s.", "By Löwdin's projections, Ru1's d orbitals hold 7.64 electrons, and dxy + dx²−y² − (dxz + dyz)/2 − dz² is −0.02, with z along the axis of Vzz; Ru2's d orbitals hold 7.60 electrons, and dxy + dx²−y² − (dxz + dyz)/2 − dz² is 0.00, with z along the axis of Vzz. These counts move charge from anions to cations, so they compare only between sites with like neighbours, and to about 0.03 electron. A positive imbalance makes Vzz more positive, but uneven p orbitals, which aren't counted, often outweigh it."]}, "run_times": {"this_property": ["r²SCAN single point with electric field gradients (10 atoms, 2,888 k-points): 11 s on 16 vCPUs (AMD EPYC).", "r²SCAN single point with electric field gradients (10 atoms, 1,350 k-points): 23 s on 4 vCPUs (AMD EPYC).", "r²SCAN single point (10 atoms, 676 k-points): 16 s on 4 vCPUs (AMD EPYC).", "Together these used 5.5 vCPU-minutes."]}}